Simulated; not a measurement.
{"formula": "Sn(CH3)2(SCN)2", "space_group": "Pmmn", "property": "orbital make-up of the electronic states", "method": {"name": "r²SCAN+rVV10, with Löwdin's projections of the states", "program": "our DFT code", "known_error": "In our tests on 61 crystals, our DFT code and VASP agreed within 0.05 eV on a centre and 1 point on a share nine times in ten, but another choice of orbitals often changes a share by 10 to 60% of itself, and typically moves a centre by 0.1 eV, or by 0.3 for an early metal's d and 0.7 for a metal's p."}, "notes": ["Our DFT code projects the states on free atoms' orbitals, made orthogonal by Löwdin's method, and our own script averages over energy, so counts and shares are approximate.", "A shell's centre is the mean energy of the middle 80% of its filled states, over all its element's atoms, and its marks are the means around their 10% and 90% points. Its count includes its share of the bonds, so a formally empty shell has one too.", "Energies are from the valence-band top, and states are counted down to −12 eV, or −17 for Sn 5s. A shell may have gaps between its marks, so its centre is a mean and needn't be a level. Weight in a distant band can pull a mark far out, and the centre too.", "The shares of the highest filled and the lowest empty state are means over any states that are degenerate with them. Those within 0.3 eV can differ, since a flatter band nearby can outweigh that state.", "The rest of the states lies in shells that aren't named, such as most elements' outer s, or in no orbital, as between the atoms.", "These states are calculated without spin–orbit coupling, which would split Sn 5p.", "The remaining notes are on the crystal's structure and ground state.", "In a crystal of molecules, the gap in r²SCAN+rVV10 was typically 35 to 45% narrower than by G₀W₀ in our tests."], "caution": "Some of these results are doubtful; see the notes after them.", "structure": {"origin_choice": 2, "cell": {"a": 7.629, "b": 9.46, "c": 5.599}, "sites": [["Sn", "2a", 0.25, 0.25, 0.0573], ["C", "4e", 0.25, 0.0416, 0.5919], ["C", "4f", 0.5153, 0.25, 0.1633], ["N", "4e", 0.25, 0.0951, 0.7819], ["H", "4f", 0.5247, 0.25, 0.3573], ["H", "8g", 0.0751, 0.6549, 0.9097], ["S", "4e", 0.25, 0.535, 0.3363]], "relaxed_in": "r²SCAN+rVV10", "starting_structure": "a measured one from the Crystallography Open Database"}, "values": {"filled_shells": {"Sn 5s": {"electrons_per_atom": 1.0, "centre_eV": -6.94, "lower_mark_eV": -12.2, "upper_mark_eV": -3.0}, "Sn 5p": {"electrons_per_atom": 1.5, "centre_eV": -4.3, "lower_mark_eV": -9.9, "upper_mark_eV": -1.5}, "C 2p": {"electrons_per_atom": 2.8, "centre_eV": -3.92, "lower_mark_eV": -5.1, "upper_mark_eV": -2.1}, "N 2p": {"electrons_per_atom": 3.8, "centre_eV": -3.57, "lower_mark_eV": -7.6, "upper_mark_eV": -0.2}, "H 1s": {"electrons_per_atom": 0.7, "centre_eV": -5.04, "lower_mark_eV": -11.5, "upper_mark_eV": -3.2}, "S 3p": {"electrons_per_atom": 4.2, "centre_eV": -1.7, "lower_mark_eV": -5.5, "upper_mark_eV": -0.1}}, "shares_within_0.3_eV_of_the_valence_band_top_percent": {"S 3p": 66, "N 2p": 27, "C 2p": 4, "H 1s": 1, "Sn 5p": 1, "the rest": 1}, "shares_within_0.3_eV_of_the_conduction_band_bottom_percent": {"C 2p": 45, "N 2p": 18, "S 3p": 11, "Sn 5p": 7, "Sn 5s": 2, "H 1s": 2, "the rest": 15}, "shares_of_the_highest_filled_state_percent": {"S 3p": 57, "N 2p": 29, "C 2p": 11, "H 1s": 1, "Sn 5p": 1, "the rest": 1}, "shares_of_the_lowest_empty_state_percent": {"C 2p": 46, "N 2p": 19, "S 3p": 12, "Sn 5p": 4, "H 1s": 1, "Sn 5s": 1, "the rest": 16}}, "ground_state": {"method": "r²SCAN+rVV10", "program": "our DFT code", "energy_above_hull_meV_per_atom": 285, "magnetic_order": "none"}, "notes_on_the_results": {"notes": ["What a shell has below the lowest energy that is counted, as in the 2s bands of N, O and F, is left out, so its count can be short. That limit may run through a band here, so the marks and centres of H 1s may depend on it."]}, "run_times": {"this_property": ["Our DFT code, r²SCAN+rVV10 single point with density of states (30 atoms, 60 k-points, 480-point k-mesh for the density of states): 64 s on 16 vCPUs (Intel Xeon)."]}}